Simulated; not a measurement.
{"formula": "Sc3Zr5", "space_group": "Cmmm", "property": "Bader charges", "method": {"name": "r²SCAN, with Bader's analysis of the density", "program": "our DFT code", "known_error": "In our tests on over 100 crystals, our DFT code's and VASP's mean charges of an element differed by 0.01 e in the median, and by about 0.3 e at most, in perchlorates, where our DFT code's match a calculation with all the electrons."}, "notes": ["Sites are numbered by element in the order of the structure's list, and are given only where an element's atoms differ by 0.05 e or more.", "A Bader charge is not an oxidation state: in a salt it's usually smaller, and in an alloy it also counts how the atoms share the space.", "Our own script averages the atoms' charges, and gives any maximum of the density on a bond between two like atoms of a non-metal or metalloid to those atoms.", "Electrons between the atoms, as in an electride, count as an atom's unless the density has a maximum there."], "values": {"mean_charges_e": {"Sc": 1.08, "Zr": -0.65}, "charges_of_unlike_sites_e": {"Sc1": 1.02, "Sc2": 1.11, "Zr1": -0.39, "Zr2": -0.66, "Zr3": -0.77}, "mean_basin_volumes_Å3": {"Sc": 14.7, "Zr": 29.0}}, "structure": {"cell": {"a": 9.043, "b": 9.225, "c": 4.53}, "sites": [["Sc", "2a", 0, 0, 0], ["Sc", "4h", 0.2507, 0, 0.5], ["Zr", "2b", 0.5, 0, 0], ["Zr", "4e", 0.25, 0.25, 0], ["Zr", "4j", 0, 0.2584, 0.5]], "relaxed_in": "r²SCAN", "starting_structure": "a calculated one from the Alexandria database"}, "ground_state": {"method": "r²SCAN", "program": "our DFT code", "energy_above_hull_meV_per_atom": 75, "magnetic_order": "none"}, "notes_on_the_results": {"notes": ["The remaining notes are on the crystal's structure and ground state.", "Another structure of this formula, one from Alexandria in space group Pmm2, lies 54 meV per atom below the crystal."]}, "run_times": {"this_property": ["Our DFT code, r²SCAN single point with Bader charges (8 atoms, 448 k-points): 37 s on 4 vCPUs (Intel Xeon)."]}}